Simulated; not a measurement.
{"formula": "SrPdGa4", "space_group": "Cmcm", "property": "electric field gradients and quadrupole couplings", "method": {"name": "r²SCAN", "program": "our DFT code", "known_error": "In our tests on 74 crystals, 83 quadrupole couplings of various elements lay typically 10% from the measured ones, and within 25% four times in five, though small ones can be far off."}, "notes": ["The gradients are for atoms at rest. Vzz is the tensor's principal value of largest size. A coupling is the size of eQVzz/h, for the isotope's tabulated quadrupole moment Q (Stone, IAEA, INDC(NDS)-0833, 2021). A site's number counts its element's sites in the structure's order.", "The gradient at Pd is what is left of large parts that cancel. In our repeats of gradients over 0.3 × 10²¹ V/m² that passed our other checks, our DFT code's and VASP's sizes differed by over a quarter at 3 of 36 sites of Pd and 12 of 55 of Pt."], "caution": "Some of these results are doubtful; see the notes after them.", "values": {"sites": {"Sr": {"Vzz_1e21_V_per_m2": 3.54, "asymmetry": 0.24, "isotope": "87Sr", "quadrupole_coupling_size_MHz": 26.1, "highest_NQR_line_MHz": 4.33}, "Pd": {"Vzz_1e21_V_per_m2": -1.9, "asymmetry": 0.72, "isotope": "105Pd", "quadrupole_coupling_size_MHz": 30.4, "highest_NQR_line_MHz": 8.42}, "Ga1": {"Vzz_1e21_V_per_m2": -5.02, "asymmetry": 0.76, "Vzz_axis": "at 17° to its shortest bond (to Ga)", "isotope": "69Ga", "quadrupole_coupling_size_MHz": 20.8, "highest_NQR_line_MHz": 11.3}, "Ga2": {"Vzz_1e21_V_per_m2": -9.16, "asymmetry": 0.07, "Vzz_axis": "along b (towards a neighbouring Pd)", "isotope": "69Ga", "quadrupole_coupling_size_MHz": 37.9, "highest_NQR_line_MHz": 18.9}, "Ga3": {"Vzz_1e21_V_per_m2": 5.5, "asymmetry": 0.93, "Vzz_axis": "at 47° to its shortest bond (to Pd)", "isotope": "69Ga", "quadrupole_coupling_size_MHz": 22.7, "highest_NQR_line_MHz": 12.9}}}, "structure": {"cell": {"a": 4.343, "b": 16.033, "c": 6.76}, "sites": [["Sr", "4c", 0, 0.3785, 0.25], ["Pd", "4c", 0, 0.7212, 0.25], ["Ga", "4a", 0, 0, 0], ["Ga", "4c", 0, 0.5676, 0.25], ["Ga", "8f", 0, 0.1824, 0.0554]], "relaxed_in": "r²SCAN", "starting_structure": "a calculated one from the Alexandria database"}, "ground_state": {"method": "r²SCAN", "program": "our DFT code", "energy_above_hull_meV_per_atom": 90, "magnetic_order": "none"}, "notes_on_the_results": {"notes": ["By Löwdin's projections, Ga1's p orbital along the axis of Vzz holds 0.70 electrons, and the two across it 0.59 each on average; Ga2's p orbital along the axis of Vzz holds 0.74 electrons, and the two across it 0.57 each on average; Ga3's p orbital along the axis of Vzz holds 0.62 electrons, and the two across it 0.73 each on average. These counts move charge from anions to cations, so they compare only between sites with like neighbours, and to about 0.03 electron. In our tests an imbalance of under 0.2 electron followed the gradient poorly.", "At Sr and Pd, a coarser mesh of k-points may change the gradient by up to a quarter, or by 0.04 × 10²¹ V/m² where it is small.", "Where the asymmetry is near 1, Vzz's sign and axis say little."]}, "run_times": {"this_property": ["Our DFT code, r²SCAN single point with electric field gradients (12 atoms, 800 k-points): 22 s on 16 vCPUs (AMD EPYC).", "Our DFT code, r²SCAN single point with electric field gradients (12 atoms, 360 k-points): 31 s on 4 vCPUs (AMD EPYC).", "Our DFT code, r²SCAN single point (12 atoms, 360 k-points): 48 s on 4 vCPUs (AMD EPYC).", "Together these used 11 vCPU-minutes."]}}